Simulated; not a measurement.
{"formula": "Rb2UAs2S6", "space_group": "C2/m", "property": "effective masses", "method": {"name": "r²SCAN+rVV10 without spin–orbit coupling or phonons, as the bare bands' conductivity masses, averaged over each edge's carriers at 300 K", "program": "The DFT code and BoltzTraP2 26.3.1"}, "notes": ["A carrier's mass is the harmonic mean over directions.", "The distance to the next band is the least at one k-point, among the states within 0.1 eV of the edge.", "A density-of-states mass gives the effective density of states at 300 K, and can lie under the conductivity mass where a band isn't parabolic.", "Values are capped at 50 mₑ. A heavier mass is only rough, and the interpolation's noise can make it far too light.", "In reality an actinide's 5f bands are much changed by spin–orbit coupling and by correlation, which are left out, so the figures for any edge that is made of them are only a rough guide.", "Coordinates of k are in the reciprocal axes of the conventional cell.", "The remaining notes are on the crystal's structure and ground state.", "With spin–orbit coupling a gap in r²SCAN+rVV10 is usually too narrow, so it needn't be nearer the real one than the gap without."], "caution": "Some of these results are doubtful; see the notes after them.", "structure": {"cell": {"a": 14.497, "b": 6.959, "c": 6.992, "beta": 113.45}, "sites": [["Rb", "4i", 0.2548, 0, 0.7769], ["U", "2a", 0, 0, 0], ["As", "4i", 0.4686, 0, 0.6413], ["S", "4i", 0.1687, 0, 0.2604], ["S", "8j", 0.0713, 0.262, 0.8175]], "relaxed_in": "r²SCAN+rVV10", "starting_structure": "a calculated one from the Alexandria database"}, "values": {"electron_mass_mₑ": 32, "electron_masses_by_direction_mₑ": {"along b": 19, "along c": 25, "normal to the bc plane": "over 50"}, "electron_density_of_states_mass_mₑ": 25, "effective_density_of_conduction_states_at_300_K_per_cm3": 3.1e+21, "conduction_bottom_at": "zone-boundary point k = (0.5, 0.5, −0.5)", "distance_to_the_next_conduction_band_eV": 0.0, "hole_mass_mₑ": 1.8, "hole_masses_by_direction_mₑ": {"along b": 1.1, "along c": 1.4, "normal to the bc plane": 11}, "hole_density_of_states_mass_mₑ": 3.1, "effective_density_of_valence_states_at_300_K_per_cm3": 1.4e+20, "valence_top_at": "zone-boundary point k = (0.5, 0.5, 0)", "distance_to_the_next_valence_band_eV": 0.3}, "ground_state": {"method": "r²SCAN+rVV10", "program": "dft", "energy_above_hull_meV_per_atom": 94, "magnetic_order": "none"}, "notes_on_the_results": {"notes": ["Electrons, whose edge lies at the zone-boundary point k = (0.5, 0.5, −0.5): 19.2 mₑ along b, 25.4 along c and 520 normal to the bc plane, with a harmonic mean of 32.1. Their density-of-states mass, with all bands and valleys, is 24.6 mₑ. At the edge's own wavevector, the next band lies 0.01 eV higher. Among the states within 0.1 eV of the edge, that vertical distance falls to zero.", "The gap of these bands, 0.92 eV, is well under HSE06's with spin–orbit coupling, 1.59, so their edges may be other states than the real ones, or have other shapes.", "The remaining notes are on the crystal's structure and ground state.", "At its size, the gap in r²SCAN+rVV10 is typically 20 to 40% too narrow, by our tests, and can be under half the real one."], "on_the_method": {"known_error": "We have no test on bands as narrow as its electrons', whose masses depend strongly on the functional, and whose real carriers often hop as small polarons."}}, "run_times": {"this_property": ["r²SCAN+rVV10 single point with band energies, 6 runs (11 atoms, 75 k-points): from 9 s (bands at 22 k-points) to 45 s (bands at 320 k-points) on 16 vCPUs (Intel Xeon), summing to 2.2 min.", "BoltzTraP2, band interpolation and Boltzmann transport (11 atoms, 6 bands, 580 irreducible k-points): 36 s on 4 vCPUs (AMD EPYC).", "Together these used 38 vCPU-minutes."]}}